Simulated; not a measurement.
{"formula": "Cs2CuScI6", "space_group": "Fm-3m", "property": "refractive index and optical absorption", "method": {"name": "r²SCAN+rVV10 by independent particles, moved to HSE06's gap, without excitons, local fields, phonons or spin–orbit coupling", "program": "dft", "known_error": "In our tests on 54 crystals with direct gaps over 1.2 eV, it missed the refractive index measured below the gap by 3% on average, while Abbe numbers were about a quarter too high, and absorption near the edge was often only half the measured."}, "notes": ["If p, d or f levels of I form a band edge, spin–orbit coupling mixes them, which can brighten a weak or forbidden transition, though not one that parity forbids.", "The onsets share the error of HSE06's gap. In our tests on 80 compounds of Cu or Ag, HSE06 missed the measured gap by 0.35 eV on average, and was usually too narrow.", "The remaining notes are on the crystal's structure and ground state.", "r²SCAN binds monovalent Cu in halides too weakly against divalent Cu and the metal, by 0.3 to 0.5 eV for each Cu atom in our tests against measurement. So it makes the real CuCl, CuBr and CuI unstable, and halides with less Cu too stable.", "r²SCAN+rVV10 puts Cu's and Ag's filled d levels too high, so such a compound's gap is typically 1 to 2 eV too narrow, and can close.", "With spin–orbit coupling a gap in r²SCAN+rVV10 is usually too narrow, so it needn't be nearer the real one than the gap without."], "caution": "Some of these results are doubtful; see the notes after them.", "values": {"refractive_index_at_long_wavelengths": 2.16, "electronic_permittivity": 4.66, "refractive_index_at_589_nm": 2.3, "abbe_number": 8.6, "onset_of_direct_absorption_at_1_per_μm_eV": 2.99, "onset_above_band_gap_eV": 0.18, "onset_of_direct_absorption_at_10_per_μm_eV": 3.05, "direct_absorption_at_589_nm_per_μm": 0, "efficiency_of_an_ideal_solar_cell_0.5_μm_thick_by_direct_absorption_percent": 4.3}, "structure": {"cell": {"a": 11.486}, "sites": [["Cs", "8c", 0.25, 0.25, 0.25], ["Cu", "4a", 0, 0, 0], ["Sc", "4b", 0.5, 0.5, 0.5], ["I", "24e", 0.2485, 0, 0]], "relaxed_in": "r²SCAN+rVV10", "starting_structure": "a calculated one from the Alexandria database"}, "ground_state": {"method": "r²SCAN+rVV10", "program": "dft", "energy_above_hull_meV_per_atom": 64, "magnetic_order": "none"}, "notes_on_the_results": {"notes": ["Every transition is moved up by 1.00 eV, which makes the least direct gap 2.99 eV, as in HSE06. The band gap in HSE06 is 2.81 eV, and without phonons nothing is absorbed between the two.", "The transition across r²SCAN+rVV10's least direct gap, at L, is weak: its Kane energy 2|p|²/m is 0.47 eV, as a mean over polarisations. That is summed over the 2 transitions within about 0.03 eV of the lowest. The first transition at that point whose mean Kane energy is 1 eV or more lies 0.95 eV higher. But absorption is strong just above that gap, so the transition across the least direct gap doesn't describe the edge.", "Up to 10 eV, the mean ε₂, smoothed by 0.1 eV, has peaks of 2.2 at 3.2 eV, 7.3 at 4.3 eV, 5.7 at 7.7 eV and 5.4 at 8.9 eV.", "Sunlight (AM1.5G) offers 3.0 mA/cm² above the band gap of 2.81 eV, of which a film 500 nm thick on a mirror, with no reflection at its front, absorbs 1.9 by direct transitions. With only the radiative loss of a perfect absorber with that gap, a film's efficiency would be 4.3%.", "Spin–orbit coupling, which is left out, narrows the least direct gap by 0.08 eV, and may move the onsets by as much."]}, "run_times": {"this_property": ["HSE06 single point with band energies (10 atoms, 3×3×3 k-mesh, bands at 3 k-points): 19 s on 16 vCPUs (Intel Xeon).", "r²SCAN+rVV10 single point with independent-particle optics (10 atoms, 4×4×4 k-mesh, 144 bands, k·p interpolation between the k-points): 50 s on 4 vCPUs (Intel Xeon).", "r²SCAN+rVV10 single point with independent-particle optics (10 atoms, 4×4×4 k-mesh, 1 k-point for the optics, 27 empty bands): 29 s on 4 vCPUs (Intel Xeon).", "Together these used 10 vCPU-minutes."]}}